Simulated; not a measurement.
{"formula": "La2Ni4Sb3P", "space_group": "P-4m2", "property": "relaxed structure and formation energy", "method": {"name": "r²SCAN", "program": "dft", "known_error": "On compounds other than oxides and halides in our tests, it missed measured formation enthalpies by 0.06 eV per atom and volumes by 1.6% on average. Its competing phases and elements may have used any of our builds. Put on one zero, their energies agreed within 0.13 meV per atom in nine of ten, but about one magnetic run in fifty ended in another state."}, "notes": ["A learned potential took the relaxation's first steps, and DFT finished it. No distortion of lower symmetry was looked for, except any that an order of spins or orbitals brings, so the crystal may be unstable against one.", "The values with spin–orbit coupling rest on a further run, with no atom moved. All the others leave it out.", "The hull is built from a list of measured and predicted phases of these elements, in the same method. Most of those were relaxed by a learned potential and then loosely by DFT, which in a few left the potential's cell as it was.", "In our tests the cohesive energies of 22 transition metals missed by 0.4 eV per atom on average, and a compound carries its elements' errors in proportion.", "The states at the Fermi level are averaged over about 0.1 eV.", "A label such as Ni1 counts that element's sites, in the structure's order.", "Our list of phases has no other structure of this formula, so none was compared."], "structure": {"cell": {"a": 4.42, "c": 9.799}, "sites": [["La", "2g", 0, 0.5, 0.2536], ["Ni", "1a", 0, 0, 0], ["Ni", "1b", 0.5, 0.5, 0], ["Ni", "2g", 0, 0.5, 0.6072], ["Sb", "1c", 0.5, 0.5, 0.5], ["Sb", "2g", 0, 0.5, 0.8696], ["P", "1d", 0, 0, 0.5]], "relaxed_in": "r²SCAN", "before_relaxation": {"source": "a calculated one from the Alexandria database", "space_group": "P-4m2", "cell": {"a": 4.431, "c": 9.869}, "sites": [["La", "2g", 0, 0.5, 0.2536], ["Ni", "1a", 0, 0, 0], ["Ni", "1b", 0.5, 0.5, 0], ["Ni", "2g", 0, 0.5, 0.6087], ["Sb", "1c", 0.5, 0.5, 0.5], ["Sb", "2g", 0, 0.5, 0.8689], ["P", "1d", 0, 0, 0.5]]}}, "values": {"formation_energy_eV_per_atom": -0.779, "energy_above_hull_meV_per_atom": 73, "cohesive_energy_eV_per_atom": 4.53, "band_gap_eV": 0.0, "states_at_fermi_level_per_eV_per_atom": 0.38, "unenhanced_sommerfeld_coefficient_mJ_per_K2_per_mol_of_atoms": 0.89, "density_g_per_cm3": 7.88, "volume_Å3_per_atom": 19.14, "magnetic_order": "none", "formation_energy_with_spin_orbit_eV_per_atom": -0.777, "band_gap_with_spin_orbit_eV": 0.0, "states_at_fermi_level_with_spin_orbit_per_eV_per_atom": 0.38, "dimensions_of_bonding": 3, "is_polar": false, "nearest_neighbours_Å": {"Ni–P": 2.45, "Ni–Sb": 2.45, "La–Sb": 3.27}, "neighbours": {"La": "6 Sb (2 at 3.27 and 4 at 3.35 Å), 2 P at 3.27 Å and 9 Ni (4 at 3.33, 4 at 3.41 and 1 at 3.47 Å) [1 more Sb at 3.76 Å]", "Ni1 and Ni2": "4 Sb at 2.55 Å, 4 Ni at 3.13 Å and 4 La at 3.33 Å", "Ni3": "3 Sb (2 at 2.45 and 1 at 2.57 Å), 2 P at 2.45 Å and 5 La (4 at 3.41 and 1 at 3.47 Å)", "Sb1": "4 Ni at 2.45 Å and 4 La at 3.27 Å", "Sb2": "5 Ni (4 at 2.55 and 1 at 2.57 Å) and 4 La at 3.35 Å [1 more La at 3.76 Å]", "P": "4 Ni at 2.45 Å and 4 La at 3.27 Å [PNi₄La₄ triangular dodecahedron]"}, "lowest_mixture_of_other_formulas": [{"formula": "LaNi2Sb2", "space_group": "P4/nmm", "share_of_atoms": 0.5, "formation_energy_eV_per_atom": -0.742, "structure_is_by_analogy": true}, {"formula": "LaNi5P3", "space_group": "Cmcm", "share_of_atoms": 0.3, "formation_energy_eV_per_atom": -0.864, "structure_is_from": "the Materials Project"}, {"formula": "LaSb", "space_group": "Fm-3m", "share_of_atoms": 0.133, "formation_energy_eV_per_atom": -1.534, "structure_is_from": "the Materials Project"}, {"formula": "NiSb", "space_group": "P6_3/mmc", "share_of_atoms": 0.067, "formation_energy_eV_per_atom": -0.255, "structure_is_from": "the Materials Project"}], "energy_above_that_mixture_meV_per_atom": 73}, "notes_on_the_results": {"notes": ["The formation energy is relative to double hcp La, ferromagnetic fcc Ni, rhombohedral Sb and black P (measured enthalpies usually start from red P or else from white P, which lies higher).", "No lower state came from starting with parallel spins."]}, "run_times": {"relaxation_and_ground_state": ["The learned potential PET-OMat, first guess at the structure, which DFT may not use (10 atoms): 9 s on 4 vCPUs (AMD EPYC).", "r²SCAN single point, 5 runs (10 atoms): from 14 s (192 k-points, light settings) to 29 s (486 k-points) on 4 vCPUs (AMD EPYC), summing to 2.0 min.", "r²SCAN relaxation (10 atoms, 196 k-points, 5 steps): 34 s on 4 vCPUs (AMD EPYC).", "r²SCAN relaxation (10 atoms, 486 k-points, 5 steps): 19 s on 16 vCPUs (AMD EPYC).", "r²SCAN single point with band energies (10 atoms, 256 k-points, bands at 126 k-points): 13 s on 16 vCPUs (AMD EPYC).", "r²SCAN single point with density of states (10 atoms, 147 k-points, 1,176-point k-mesh for the density of states): 14 s on 16 vCPUs (AMD EPYC).", "r²SCAN+SOC single point with density of states (10 atoms, 147 k-points, 1,176-point k-mesh for the density of states): 39 s on 16 vCPUs (AMD EPYC).", "Together these used 34 vCPU-minutes."]}}